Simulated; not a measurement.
{"formula": "FrFe2Cl8", "space_group": "C2/m", "property": "magnetic ordering temperature, exchange couplings and magnons", "method": {"name": "r²SCAN linear response, with a classical Monte Carlo", "program": "The DFT code and UppASD 6.0.2"}, "notes": ["The spins are turned slightly, with all the electrons free to relax, and the energy is mapped on E = −Σ J e·e over pairs of unit vectors, so a positive J favours parallel spins.", "The response leaves out the U with which the crystal was relaxed.", "The Curie–Weiss temperature is much rougher than an ordering temperature, and can have the wrong sign where couplings compete.", "A coupling's neighbours are the number of such pairs that an atom of its first site has, on average.", "An element's sites are numbered as they come in the structure.", "The values leave out spin–orbit coupling.", "The remaining notes are on the crystal's structure and ground state.", "Nearly all the compounds of Fr from which the hull is built are copies of like elements' compounds, so a missing competing phase is likelier than usual.", "r²SCAN+U+rVV10 can choose the wrong magnetic order, or give one to a crystal that really has none."], "caution": "Some of these results are doubtful; see the notes after them.", "values": {"neel_temperature_K": 89, "mean_field_temperature_K": 198, "curie_weiss_temperature_K": 145, "model_keeps_the_order": true, "magnon_bandwidth_meV": 41, "fastest_magnon_speed_km_per_s": 8.2, "slowest_magnon_speed_km_per_s": 1.3, "mean_spins_with_what_they_induce_μB": {"Fe": 4.49}, "chief_couplings": [{"pair": "Fe–Fe", "distance_Å": 4.88, "neighbours": 2, "spins": "opposed", "J_meV": -0.9}, {"pair": "Fe–Fe", "distance_Å": 6.37, "neighbours": 2, "spins": "parallel", "J_meV": 21.5}, {"pair": "Fe–Fe", "distance_Å": 6.37, "neighbours": 2, "spins": "parallel", "J_meV": -0.2}, {"pair": "Fe–Fe", "distance_Å": 7.11, "neighbours": 4, "spins": "opposed", "J_meV": -0.8}, {"pair": "Fe–Fe", "distance_Å": 7.18, "neighbours": 1, "spins": "opposed", "J_meV": -1.2}, {"pair": "Fe–Fe", "distance_Å": 12.73, "neighbours": 2, "spins": "parallel", "J_meV": 1.0}]}, "structure": {"cell": {"a": 12.709, "b": 6.363, "c": 9.111, "beta": 112.96}, "sites": [["Fr", "2a", 0, 0, 0], ["Fe", "4i", 0.2213, 0, 0.6837], ["Cl", "4i", 0.1553, 0, 0.425], ["Cl", "4i", 0.408, 0, 0.7934], ["Cl", "8j", 0.157, 0.2644, 0.7802]], "relaxed_in": "r²SCAN+U+rVV10 (U = 2.5 eV on Fe)", "starting_structure": "a guess, made by putting other elements into another crystal's structure, with its cell estimated from like compounds, by learned potentials and a fit to DFT's volumes"}, "ground_state": {"method": "r²SCAN+U+rVV10", "program": "dft", "energy_above_hull_meV_per_atom": 107, "magnetic_order": "antiferromagnetic"}, "notes_on_the_results": {"notes": ["An oxide or a halide without a gap is often a false metal, whose couplings can be far from the real crystal's.", "In this calculation it is a metal. The moments on Cl1 (0.25 μB) and Cl2 (0.25 μB) count as induced, and not as spins. Induced moments are by Hirshfeld's partitioning.", "All of one atom's couplings add up to: Fe +51.1 meV. In such a sum each counts as positive where it favours this order. The model fades them out between 12 and 24 Å, and each sum is of the faded ones, though the chief couplings are given whole. In the model, parallel spins lie 6.8 meV per spin above this order, with the structure held.", "In the model this order is stable against every small turn, so no spiral, canting or other order lies lower.", "In one direction its order has next to no stiffness, since its layers or chains are hardly coupled or since couplings cancel, and a lone layer or chain of such spins never quite orders. So the Monte Carlo's figure is only an estimate: the temperature at which the order spreads across the finite sample that was simulated, or across one of its layers. Whether and where the real crystal orders would depend on its anisotropy and on quantum fluctuations, which are left out.", "The magnons are from linear spin-wave theory without anisotropy. The higher magnons would be broadened by the electrons' spin flips.", "The response is on a k-mesh of 150 points, with a smearing of 0.1 eV.", "A metal's distant couplings converge slowly. In our test on 142 metals of up to 16 atoms, by the force theorem, a k-mesh 1.5 times as fine, with the couplings faded out by 36 Å, changed the mean-field temperature by a median 1%. It changed those stiffnesses and magnon speeds that we would give as values by a median 3%, and one in ten by over 14%, and it reversed the order's stability against small turns in 9 of the metals.", "The remaining notes are on the crystal's structure and ground state.", "The crystal's relaxation moved far from the starting structure.", "The ground state's Fermi level lies about 0.5 eV below a gap of about 2.0 eV, with 2 holes between them for every 22 atoms.", "The crystal comes out as a metal with its U, which suits insulators: a U favours moments, and an order of charges or orbitals that would open a gap can be missed."]}, "run_times": {"this_property": ["r²SCAN single point (22 atoms, 30 k-points, spin-polarised, light settings): 35 s on 16 vCPUs (Intel Xeon).", "r²SCAN single point with exchange couplings (22 atoms, 150 k-points, spin-polarised): 14 min on 16 vCPUs (Intel Xeon).", "UppASD, classical Heisenberg Monte Carlo temperature scan with the model's ground state and spin waves (4 spins and 694 couplings per cell, supercells of some thousands of spins): 3.0 min on 2 vCPUs (AMD EPYC).", "Together these used 4.1 vCPU-hours."]}}